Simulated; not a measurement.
{"formula": "NpO3", "space_group": "I4/mcm", "property": "Mössbauer parameters", "of": {"nucleus": "237Np"}, "method": {"name": "r²SCAN", "program": "dft", "known_error": "In our tests its isomer shifts missed 6 measured ones by 6 mm/s on average, of a range of 92."}, "notes": ["The parameters are for atoms at rest. They are calculated with harder PAW data than usual. Velocities are for the γ ray of 59.54 keV. They are calculated without the U, on the structure and in the magnetic order that r²SCAN+U gave. The coupling is eQVzz, for the ground level's tabulated quadrupole moment Q of +3886 mb (Stone, IAEA, INDC(NDS)-0833, 2021).", "The isomer shift is against NpAl₂, from the density at the nucleus by a straight line that is fitted to the measured shifts of 6 sites. So few sites, of which only one is in a metal, make the known error itself unsure. The one of Np(VI) was missed by 16 mm/s when it was left out of the fit. We haven't compared this nucleus's calculated couplings with measured ones.", "Spin–orbit coupling is left out, which can move the gradients at and beside Np. In our tests it moved some heavy elements' by next to nothing, and Bi's in Bi₂Se₃ by over half.", "The gradients are those of the magnetic state, whose order, uneven filling of the orbitals or slight distortion can give a site a gradient or an asymmetry that the structure's symmetry forbids.", "The remaining notes are on the crystal's structure and ground state.", "The ground state's moments on neptunium are the spins alone, without the orbital moments that spin–orbit coupling brings. The real moments on neptunium, and their order, may be quite different, or they may vanish.", "With spin–orbit coupling a gap in r²SCAN+U is usually too narrow, so it needn't be nearer the real one than the gap without.", "r²SCAN+U can choose the wrong magnetic order, or give one to a crystal that really has none."], "caution": "The crystal's structure or ground state is in some doubt; see the notes after the results.", "values": {"sites": {"Np": {"isomer_shift_mm_per_s": -55, "quadrupole_coupling_mm_per_s": null}}}, "structure": {"cell": {"a": 5.908, "c": 8.252}, "sites": [["Np", "4d", 0, 0.5, 0], ["O", "4b", 0, 0.5, 0.25], ["O", "8h", 0.2225, 0.7225, 0]], "relaxed_in": "r²SCAN+U (U = 1 eV on Np)", "starting_structure": "a guess, made by putting other elements into another crystal's structure, and relaxing or resizing it with learned potentials"}, "ground_state": {"method": "r²SCAN+U", "program": "dft", "energy_above_hull_meV_per_atom": 0, "magnetic_order": "antiferromagnetic"}, "notes_on_the_results": {"notes": ["At Np the calculation gives a quadrupole coupling eQVzz of +101.73 mm/s, from Vzz = +52.0 at right angles to c (towards a neighbouring O) and η = 0.59, with Vzz in 10²¹ V/m².", "No quadrupole coupling is given as a value, since the f shell may be partly filled, and this calculation can't be relied on for which of its orbitals are filled.", "No hyperfine field is given, since at Np it usually comes mostly from the 5f electrons' orbital moment, which needs spin–orbit coupling.", "The remaining notes are on the crystal's structure and ground state.", "The electrons with a U may settle in several states, and this is the lowest that a search found in this cell."]}, "run_times": {"this_property": ["r²SCAN single point, 2 runs (8 atoms, spin-polarised): 16 s (75 k-points) and 39 s (7×7×7 k-mesh) on 4 vCPUs (AMD EPYC).", "r²SCAN single point with electric field gradients (8 atoms, 7×7×7 k-mesh, spin-polarised, 800 eV cutoff): 78 s on 4 vCPUs (AMD EPYC).", "Together these used 8.9 vCPU-minutes."]}}